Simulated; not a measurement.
{"formula": "Ba4Au3Ge20", "space_group": "Pm-3n", "property": "the elastic constants, and the bulk, shear and Young's moduli, in a hybrid", "method": {"name": "small strains in a hybrid, starting from the crystal as relaxed in PBE0", "program": "dft", "run_in": "PBE0", "as_run": ["The DFT code strained the relaxed crystal in PBE0. Its stresses are corrected for a coarse k-mesh by runs of r²SCAN. r²SCAN has next to no gap there, so that correction is rough. With unscreened exchange a metal's shear constants may be further off. In our tests of HSE06 on six metals, a third fewer k-points along each axis of the coarse mesh moved the bulk modulus by up to 1% and the shear modulus by up to 17%."], "by_quantity": ["elastic constant C₁₁, elastic constant C₁₂, elastic constant C₁₃, elastic constant C₃₃, elastic constant C₄₄, elastic constant C₆₆, isotropic Poisson's ratio, isotropic shear modulus, isotropic Young's modulus: PBE0; perhaps far from converged in the k-mesh"], "in_general": "The crystal is strained slightly along each independent direction, in the hybrid that relaxed it and its own magnetic order. Each cell's atoms are relaxed on a coarse k-mesh, and r²SCAN's change of stress on a fine one corrects for that, except in a magnetic or correlated insulator, or where a strain nearly closes r²SCAN's gap. The moduli are Hill's means at 0 K. The DFT code relaxes the crystal and each strained cell's atoms, and gives the stresses. Our own scripts combine them and fit the constants.", "caveats": ["A hybrid's shear constants of a metal may be far from converged on this k-mesh, and any instability may be the mesh's. In one test in PBE0, C₁₁ − C₁₂ ran from −29 to +86 GPa over five meshes.", "Those differ slightly, which adds to the error of any difference between the runs, and can by itself fail a check."]}, "caution": "Some of these results are doubtful; see the notes after them.", "values": {"bulk_modulus_in_GPa": 67, "shear_modulus_in_GPa": 25, "Young's_modulus_in_GPa": 66}, "structure": {"cell": {"a": 10.839}, "sites": [["Ba", "2a", 0, 0, 0], ["Ba", "6c", 0.25, 0, 0.5], ["Au", "6d", 0.25, 0.5, 0], ["Ge", "16i", 0.1835, 0.1835, 0.1835], ["Ge", "24k", 0, 0.1168, 0.3077]], "relaxed_in": "PBE0", "starting_structure": "a calculated one from the Materials Project"}, "notes_on_the_results": {"notes": ["The DFT code strained the relaxed crystal in PBE0. Its stresses are corrected for a coarse k-mesh by runs of r²SCAN. r²SCAN has next to no gap there, so that correction is rough. With unscreened exchange a metal's shear constants may be further off. In our tests of HSE06 on six metals, a third fewer k-points along each axis of the coarse mesh moved the bulk modulus by up to 1% and the shear modulus by up to 17%.", "Elastic constants in GPa (atoms relaxed under strains of about 2%): C₁₁ = 93.9, C₁₂ = 53.5, C₄₄ = 28.7.", "A polycrystal, by Hill's mean: bulk modulus 66.9 GPa, shear modulus 24.9 GPa, Young's modulus 66.5 GPa, Poisson's ratio 0.33.", "A strain moves atoms by up to 0.13 Å, so a constant may depend on the strain's size.", "Held at PBE0's lattice and not its own, and with its atoms relaxed, r²SCAN gives a bulk modulus of 65.8 GPa and a shear modulus of 30.2 GPa."]}, "run_times": {"this_calculation": ["r²SCAN relaxation in a fixed cell for the elastic constants, 3 runs (54 atoms, 6×6×6 k-mesh): from 3.6 min (3 steps) to 50 min (7 steps) on 16 vCPUs, summing to 88 min.", "PBE0 relaxation in a fixed cell for the elastic constants (54 atoms, 4 k-points, 6 steps): 25 min on 32 vCPUs (AMD EPYC).", "PBE0 relaxation in a fixed cell for the elastic constants (54 atoms, 4 k-points, 5 steps): 66 s on 32 vCPUs (AMD EPYC).", "r²SCAN single point for the elastic constants, 2 runs (54 atoms, 4 k-points): 24 s each on 4 vCPUs (AMD EPYC).", "r²SCAN single point for the elastic constants, 2 runs (54 atoms, 6×6×6 k-mesh): 5.8 to 6.6 min each on 16 vCPUs (Intel Xeon).", "Together these used 41 vCPU-hours."]}}